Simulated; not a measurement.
{"title": "On bare bixbyite Y₂O₃(111), Ga(CH₃)₃ converts the oxide: one Y atom leaves with CH₃ ligands, and the rest of the reagent stays", "sort": "conversion", "process": "A model of a step in thermal atomic layer etching. Materials and reagents are varied systematically, so this pair needn't be a known or workable etch.", "surface": "bare bixbyite Y₂O₃(111). The reacting atom is one of the top Y atoms, chosen for its low coordination. It starts with 5 O as neighbours.", "notation": "Each energy is that of its equation's right side less the left, so it's negative where energy is released. What isn't in square brackets is a gas.", "series": [{"series": "On oxides, Ga(CH₃)₃ converts the oxide: a metal atom leaves with CH₃ ligands, and the rest of the reagent stays", "what_changes": "the surface", "here": "bare bixbyite Y₂O₃(111)"}, {"series": "On the (111) face of a bixbyite oxide, Ga(CH₃)₃ converts the oxide: a metal atom leaves with CH₃ ligands, and the rest of the reagent stays", "what_changes": "the compound", "here": "Y₂O₃"}, {"series": "On bare bixbyite Y₂O₃(111), a reagent converts the oxide: one Y atom leaves with CH₃ ligands, and the rest of the reagent stays", "what_changes": "the reagent", "here": "Ga(CH₃)₃"}, {"series": "On bare bixbyite Y₂O₃(111), M(CH₃)₃ converts the oxide: one Y atom leaves with CH₃ ligands, and the rest of the reagent stays", "what_changes": "the central atom M", "here": "Ga"}], "method": {"slab": "The slab was cut from the bulk crystal, with 3 trilayers, of which the lowest is held. Its back is bare and relaxed. For this record DFT relaxed all but the 40 held atoms of the slab's 120 (Y₄₈O₇₂), in a periodic cell of 14.97 by 14.97 Å at 120° (1.94 nm²) that is 27.5 Å high.", "dft": "Plane-wave PAW DFT in our DFT code, with a cutoff of 570 eV (around which the plane waves fade out), the Γ point alone, Gaussian smearing of 0.02 eV and a dipole correction. Each gas is one molecule in a box, at the same cutoff. Structures were converged on r²SCAN+rVV10's own forces, to 0.03 eV/Å unless a doubt says otherwise, by our optimiser, in which a learned potential only chooses the next point. Each energy is then a single point with a search for lower electronic states, magnetic ones included. The values in HSE06-D3(BJ), rev-vdW-DF2, RPBE and ωB97M-V are such single points on r²SCAN+rVV10's structures, and not those methods' own minima or saddles. RPBE has no dispersion term, so can put a state that dispersion binds, as it does a large adsorbed molecule, far too high.", "search": "Each changed surface was searched with the potential PET-MAD-S 1.6, learned from r²SCAN without spin, with D3(BJ) added, in 432 relaxations from random starts, short hot dynamics, ligands placed anew and hops of anions. Only forms in which every ligand is whole and bonded to some metal atom or the new centre, and no other metal atom has moved by over 1.6 Å, were counted. Those counts include a deeper search, from new starts and with more moves of anions, for the surface with 1 Ga in place of its Y atom. Molecules' shapes and spins were searched with the learned potential OrbMol-v2. DFT relaxed the lowest one or few of each, and its own lowest is given. A lower form may exist."}, "known_errors": ["This sort of step hasn't been checked against measurements on surfaces.", "A search with twice the effort and another seed led DFT to a form of one of the changed surfaces over 0.1 eV lower in 11 of 46 repeated cases (by up to 1.33 eV). Those repeats were made without any deeper search. On halides, slabs with 1.5 to 2.1 times the atoms changed 12 cases' energies by 0.076 eV on average (2.1% of their mean size), and by at most 0.22. VASP, on the same structures and where it found the same total moments, changed 26 cases' energies by 0.035 eV on average (1.3% of their mean size), and by at most 0.18. A finer k-mesh changed 24 cases' energies by 0.007 eV on average (0.2% of their mean size), and by at most 0.08.", "With two or more ligands on the atom, one search alone can miss a far lower form. ", "Molecules and crystals passed our check of the changes between like cases, against measured or tabulated enthalpies, which include the vibrations that these energies lack. r²SCAN+rVV10's mean errors, with their shares of the enthalpies' mean size, were 0.17 eV (5%) for 19 sublimations of halides, 0.10 eV (9%) for 13 gaseous dimers and adducts, 0.31 eV (33%) for 9 gas reactions that each exchange two to four F for Cl (half of it from InF₃ alone) and 0.33 eV (35%) for 4 reactions that form gaseous acetylacetonates. In the first two groups its values mostly lie above the enthalpies. On r²SCAN+rVV10's structures the four shares were 4, 8, 50 and 52% in HSE06-D3(BJ); 11, 10, 39 and 46% in rev-vdW-DF2; 43, 42, 41 and 53% in RPBE; 4, 5, 35 and 24% in ωB97M-V.", "Energies are electronic ones, extrapolated to no smearing, with no zero-point, thermal or entropy terms and no spin–orbit coupling. They hold for this slab and coverage, and the slab's size wasn't varied for this case.", "These are differences between minima. No barrier was calculated, nor any decomposition of the ligands, and each gas is the one written molecule, though some would condense or form larger ones.", "A conversion counts from the free reagent and the bare surface, so it includes the binding of all that stays. The merely adsorbed reagent may lie far lower, so a negative value doesn't show that the oxide is etched."], "values": [{"quantity": "energy of the conversion", "definition": "[the starting surface] + Ga(CH₃)₃ → [the surface with 1 Ga in place of its Y atom] + Y(CH₃)₃", "eV": {"r²SCAN+rVV10": 5.67, "HSE06-D3(BJ)": 5.83, "rev-vdW-DF2": 5.62, "RPBE": 5.33, "ωB97M-V": 5.8}, "agreement": "The 4 methods with dispersion agree on the sign, and span 0.21 eV, or 4% of r²SCAN+rVV10's value. RPBE, without dispersion, has the same sign as r²SCAN+rVV10."}], "states": {"about": "All of these are r²SCAN+rVV10's, unless a key names another method. An atom's number is its place in the cell, and a bonded neighbour is any atom within about 1.3 times the sum of the covalent radii. A slab's gap and edges are those of the whole thin slab at its k-points, surface states and underside included, so they aren't the material's own. Where a molecule has no bound empty level, its LUMO is a state of its box. The dipole is the whole cell's, and is positive where its positive end is on top. Numbers differ from state to state. Positions are those of the reacting atom, its ligands and their bonded neighbours, or of the atoms around a vacancy, with the vacuum along +z.", "each": [{"state": "the starting surface", "formula": "Y₄₈O₇₂", "bonded_neighbours_Å": {"Y106": "O115 2.18, O80 2.20, O111 2.24, O109 2.24, O88 2.40"}, "bonds_that_tie_it_to_the_surface_Å": {"Y106": [2.18, 2.2, 2.24, 2.24, 2.4]}, "bader_charges_e": {"Y106": 2.19}, "gap_eV": {"r²SCAN+rVV10": 3.51, "HSE06-D3(BJ)": 4.38}, "band_edges_from_the_vacuum_eV": {"r²SCAN+rVV10": {"highest_filled": -5.7, "lowest_empty": -2.19}, "HSE06-D3(BJ)": {"highest_filled": -6.37, "lowest_empty": -1.99}}, "dipole_e_Å": 0.0, "positions_Å": "O80 9.28 3.36 11.06; O88 9.46 0.75 12.39; Y106 9.36 3.00 13.22; O109 7.29 2.23 13.59; O111 9.39 5.20 13.59; O115 11.37 2.33 13.72"}, {"state": "Ga(CH₃)₃", "formula": "GaC₃H₉", "bonded_neighbours_Å": {"Ga1": "C2 1.96, C10 1.96, C6 1.96"}, "bader_charges_e": {"Ga1": 1.31, "C10": -0.41}}, {"state": "the surface with 1 Ga in place of its Y atom", "formula": "GaY₄₇O₇₂", "other_starts_relaxed_by_dft_lie_higher_by_eV": [0.54], "bonded_neighbours_Å": {"Ga120": "O114 1.89, O110 1.91, O80 1.93, O108 1.93"}, "bonds_that_tie_it_to_the_surface_Å": {"Ga120": [1.89, 1.91, 1.93, 1.93]}, "bader_charges_e": {"Ga120": 1.9}, "gap_eV": {"r²SCAN+rVV10": 3.33, "HSE06-D3(BJ)": 4.21}, "band_edges_from_the_vacuum_eV": {"r²SCAN+rVV10": {"highest_filled": -5.48, "lowest_empty": -2.15}, "HSE06-D3(BJ)": {"highest_filled": -6.14, "lowest_empty": -1.93}}, "dipole_e_Å": 0.07, "positions_Å": "O80 9.27 3.34 11.08; O108 7.62 2.41 13.37; O110 9.36 5.05 13.42; O114 11.06 2.49 13.38; Ga120 9.35 3.19 13.00"}, {"state": "Y(CH₃)₃", "formula": "YC₃H₉", "bonded_neighbours_Å": {"Y1": "C6 2.33, C10 2.33, C2 2.33"}, "bader_charges_e": {"Y1": 1.97, "C2": -0.55, "C6": -0.55, "C10": -0.55}, "homo_lumo_gap_eV": {"r²SCAN+rVV10": 3.41, "HSE06-D3(BJ)": 3.9}, "positions_Å": "Y1 9.30 8.44 9.01; C2 7.37 7.20 9.49; H3 7.43 6.64 10.43; H4 6.53 7.90 9.60; H5 7.08 6.49 8.71; C6 9.71 9.83 10.83; H7 9.95 9.31 11.77; H8 10.51 10.57 10.66; H9 8.80 10.41 11.03; C10 8.83 9.79 7.17; H11 9.60 10.55 6.96; H12 8.64 9.25 6.24; H13 7.91 10.35 7.39"}]}, "run_times": ["r²SCAN+rVV10 relaxation in our DFT code, with the learned potential PET-MAD choosing the steps, 3 runs (120 atoms): 65 to 106 s each on 16 vCPUs (AMD EPYC, Intel Xeon).", "r²SCAN+rVV10 single point in our DFT code, with a search for lower electronic states, 3 runs (120 atoms): 180 to 198 s each on 16 vCPUs (AMD EPYC, Intel Xeon).", "search for low forms with the learned potential PET-MAD and D3(BJ), 4 runs (120 to 122 atoms): 1,667 to 3,117 s each on 16 vCPUs (AMD EPYC, Intel Xeon).", "search for low forms with the learned potential PET-MAD and D3(BJ) (120 atoms): 2,345 s on 32 vCPUs (AMD EPYC).", "rev-vdW-DF2 single point in our DFT code, with a search for lower electronic states, 2 runs (120 atoms): 75 to 83 s each on 16 vCPUs (AMD EPYC, Intel Xeon).", "RPBE single point in our DFT code, with a search for lower electronic states, 2 runs (120 atoms): 60 to 98 s each on 16 vCPUs (AMD EPYC).", "HSE06-D3(BJ) single point in our DFT code, with a search for lower electronic states (120 atoms): 18 s on one H200.", "ωB97M-V single point in our DFT code, with a search for lower electronic states (120 atoms): 44 s on one H200.", "search for a molecule's low forms with the learned potential OrbMol-v2, 2 runs (13 atoms): 22 to 24 s each on 8 vCPUs (AMD EPYC, Intel Xeon).", "r²SCAN+rVV10 relaxation of a molecule in our DFT code, with the learned potential OrbMol-v2 choosing the steps, 2 runs (13 atoms): 18 to 32 s each on 16 vCPUs (AMD EPYC).", "r²SCAN+rVV10 single point of a molecule in our DFT code, with a search for lower electronic states, 2 runs (13 atoms): 48 to 58 s each on 8 vCPUs (AMD EPYC).", "rev-vdW-DF2 single point of a molecule in our DFT code, with a search for lower electronic states, 2 runs (13 atoms): 28 to 47 s each on 8 vCPUs (AMD EPYC).", "RPBE single point of a molecule in our DFT code, with a search for lower electronic states, 2 runs (13 atoms): 14 to 24 s each on 8 vCPUs (AMD EPYC, Intel Xeon).", "HSE06-D3(BJ) single point of a molecule in our DFT code, with a search for lower electronic states, 2 runs (13 atoms): 9 to 14 s each on one H200.", "ωB97M-V single point of a molecule in our DFT code, with a search for lower electronic states, 2 runs (13 atoms): 17 to 19 s each on one H200.", "HSE06-D3(BJ) single point in our DFT code, with a search for lower electronic states (120 atoms): 21 s on one H100.", "ωB97M-V single point in our DFT code, with a search for lower electronic states (120 atoms): 54 s on one H100."]}